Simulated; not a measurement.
{"property": "core-level binding energies and their shifts (XPS)", "molecule": "Ir(EtCp)(cod)", "molecule_name": "(1,5-cyclooctadiene)(ethylcyclopentadienyl)iridium", "structure_from": "One conformer of a single free molecule, which r²SCAN+rVV10 in our DFT code relaxed from the learned potential OrbMol's. Some such vapours are largely dimers, and some of these compounds may never have been made.", "series": ["Core levels of compounds of Ir, as free molecules, changing the ligands"], "definition": "A binding energy is the energy that takes one electron out of that atom's core shell, with the other electrons relaxed and the nuclei held, as in the main line of an X-ray photoelectron spectrum (XPS). It counts from the vacuum level. A shift is this line less the other, so that a positive one is a higher binding energy. Its initial-state part is the change in the depth of the shell's Kohn–Sham level without a hole, and its final-state part is the rest, which is negative where the hole is better screened. Satellites, multiplets and vibrations are left out.", "method": "Plane-wave PAW DFT in VASP 6.6.1, in r²SCAN, HSE06, RPBE and PBEsol, all on that one structure, with a cutoff of 450 eV, real-space projectors, Gaussian smearing of 0.05 eV and a cube 19 Å wide, with the Coulomb kernel cut off. The PAW files are Ir, C and H. Each energy is the difference of two self-consistent total energies, with and without the hole (ΔSCF). The hole is spherical and has no spin, and the rest of the core is frozen. The runs have no spin. The electron leaves the molecule. With a hole the bands' fillings are held, with few or no empty bands, so VASP's warnings of too few bands and of their order are expected. The energy is minimised until a step gains under 3 meV, or for at most 40 steps (twice, if those still gain over 30), in PBEsol from the ground state's orbitals, and then in each other functional from the last one's. That aims at the state which grows out of the ground state, though where the hole pulls an empty level down, electrons can drift into it. Charges are Bader's, from critic2, and count the hole's own. They're only a rough guide to a shift, since a hole makes its atom's basin swell, and the border between two atoms of one element moves easily.", "scale": "The calculation gives only differences, so each functional is made to match one measured line of each element, which no shift depends on: Ir 4f7/2 at 60.8 eV from the Fermi level in iridium (as given by the X-Ray Data Booklet), with HSE06 made to match r²SCAN on Ir(acac)3 gas instead; C 1s at 290.84 eV in CH4 gas (as given by Wang and Chong, 2025). ", "known_errors": "Our lab check was on free molecules. r²SCAN missed 90 measured shifts between two gases or two atoms of one by 0.14 eV on average, or 7% of their mean size (HSE06 by 0.16 eV, RPBE by 0.21 eV and PBEsol by 0.17 eV), and by 0.8 at most, and had the right sign in 86 of the 86 of 0.2 eV or more. That met our own marks. It didn't cover all of this molecule's elements. A transition metal's own line in a compound is less sure: r²SCAN missed 6 measured shifts of Ti, Cr, Fe and Co between gases by 0.45 eV on average, or 18% (HSE06 by 0.30 eV). The scale of Ir is set in a metallic crystal, and carries over to other materials less well. On such scales r²SCAN's binding energies of gases were off from measurements by -0.1 to +0.1 eV for Sn, -1.2 to -0.3 eV for Ti, -1.1 to -0.3 eV for Cr, +0.3 to +0.4 eV for Fe and +0.2 to +0.9 eV for Co (at most 0.3%), and no other element was tested. A distance between such a line and another element's has that error too, and shifts between like compounds should be surer. On the molecules by which we chose the PAW files, r²SCAN's shifts differed on average from those of all-electron PySCF, whose whole core relaxes, by 0.05 eV for C (1%; 10 molecules; 0.03 eV in the final-state part alone). No all-electron calculation has tested the frozen core of Ir. A line also depends on its structure: bonds 0.02 Å shorter moved one molecule's Hf 4f by 0.22 eV.", "lines": [{"line": "Ir 4f7/2", "atom": "Ir1", "which_is": "Ir bonded to 9 C", "atoms_like_it_with_itself": 1, "bond_lengths_ang": {"C": "2.10 to 2.31"}, "binding_energy_eV": {"r²SCAN": 66.54, "HSE06": 66.2, "RPBE": 66.4, "PBEsol": 66.44}, "shifts": [{"from": "free Ir(acac)3's Ir bonded to 6 O", "eV": {"r²SCAN": -0.73, "HSE06": -1.07, "RPBE": -0.66, "PBEsol": -0.68}, "initial-state_part_in_r²SCAN_eV": -0.64, "final-state_part_in_r²SCAN_eV": -0.09}], "in_r²SCAN": {"bader_charge_without_and_with_the_hole_e": [0.53, 0.42]}}, {"line": "C 1s", "atom": "C2", "which_is": "C bonded to H, 2 C and Ir", "atoms_like_it_with_itself": 2, "bond_lengths_ang": {"H": [1.08], "C": [1.42, 1.44], "Ir": [2.28]}, "binding_energy_eV": {"r²SCAN": 289.95, "HSE06": 290.05, "RPBE": 289.87, "PBEsol": 290.06}, "shifts": [{"from": "free CH4's C bonded to 4 H", "eV": {"r²SCAN": -0.89, "HSE06": -0.8, "RPBE": -0.97, "PBEsol": -0.78}, "initial-state_part_in_r²SCAN_eV": 1.05, "final-state_part_in_r²SCAN_eV": -1.94}], "in_r²SCAN": {"bader_charge_without_and_with_the_hole_e": [-0.14, -1.22]}}, {"line": "C 1s", "atom": "C3", "which_is": "C bonded to 3 C and Ir", "atoms_like_it_with_itself": 1, "bond_lengths_ang": {"C": [1.42, 1.44, 1.5], "Ir": [2.31]}, "binding_energy_eV": {"r²SCAN": 290.18, "HSE06": 290.28, "RPBE": 290.09, "PBEsol": 290.32}, "shifts": [{"from": "free CH4's C bonded to 4 H", "eV": {"r²SCAN": -0.66, "HSE06": -0.56, "RPBE": -0.75, "PBEsol": -0.52}, "initial-state_part_in_r²SCAN_eV": 1.32, "final-state_part_in_r²SCAN_eV": -1.98}], "in_r²SCAN": {"bader_charge_without_and_with_the_hole_e": [-0.02, -1.19]}}, {"line": "C 1s", "atom": "C4", "which_is": "C bonded to 2 H and 2 C", "atoms_like_it_with_itself": 1, "bond_lengths_ang": {"H": [1.09, 1.1], "C": [1.5, 1.52]}, "binding_energy_eV": {"r²SCAN": 290.64, "HSE06": 290.67, "RPBE": 290.56, "PBEsol": 290.67}, "shifts": [{"from": "free CH4's C bonded to 4 H", "eV": {"r²SCAN": -0.2, "HSE06": -0.17, "RPBE": -0.28, "PBEsol": -0.17}, "initial-state_part_in_r²SCAN_eV": 0.87, "final-state_part_in_r²SCAN_eV": -1.07}], "in_r²SCAN": {"bader_charge_without_and_with_the_hole_e": [0.04, -1.1]}}, {"line": "C 1s", "atom": "C5", "which_is": "C bonded to 3 H and C", "atoms_like_it_with_itself": 1, "bond_lengths_ang": {"H": [1.09, 1.09, 1.09], "C": [1.52]}, "binding_energy_eV": {"r²SCAN": 290.36, "HSE06": 290.37, "RPBE": 290.3, "PBEsol": 290.37}, "shifts": [{"from": "free CH4's C bonded to 4 H", "eV": {"r²SCAN": -0.48, "HSE06": -0.47, "RPBE": -0.54, "PBEsol": -0.47}, "initial-state_part_in_r²SCAN_eV": 0.34, "final-state_part_in_r²SCAN_eV": -0.82}], "in_r²SCAN": {"bader_charge_without_and_with_the_hole_e": [0.01, -1.12]}}, {"line": "C 1s", "atom": "C6", "which_is": "C bonded to H, 2 C and Ir", "atoms_like_it_with_itself": 2, "bond_lengths_ang": {"H": [1.08], "C": [1.43, 1.43], "Ir": [2.24]}, "binding_energy_eV": {"r²SCAN": 289.93, "HSE06": 290.02, "RPBE": 289.85, "PBEsol": 290.03}, "shifts": [{"from": "free CH4's C bonded to 4 H", "eV": {"r²SCAN": -0.91, "HSE06": -0.82, "RPBE": -1.0, "PBEsol": -0.81}, "initial-state_part_in_r²SCAN_eV": 1.01, "final-state_part_in_r²SCAN_eV": -1.92}], "in_r²SCAN": {"bader_charge_without_and_with_the_hole_e": [-0.18, -1.22], "range_of_the_like_atoms'_initial-state_shifts_from_this_one_eV": [0.0, 0.09]}}, {"line": "C 1s", "atom": "C7", "which_is": "C bonded to 2 H and 2 C", "atoms_like_it_with_itself": 4, "bond_lengths_ang": {"H": [1.09, 1.09], "C": [1.53, 1.53]}, "binding_energy_eV": {"r²SCAN": 289.82, "HSE06": 289.85, "RPBE": 289.77, "PBEsol": 289.89}, "shifts": [{"from": "free CH4's C bonded to 4 H", "eV": {"r²SCAN": -1.02, "HSE06": -0.99, "RPBE": -1.07, "PBEsol": -0.95}, "initial-state_part_in_r²SCAN_eV": 0.2, "final-state_part_in_r²SCAN_eV": -1.22}], "in_r²SCAN": {"bader_charge_without_and_with_the_hole_e": [0.08, -1.04], "range_of_the_like_atoms'_initial-state_shifts_from_this_one_eV": [-0.02, 0.04]}}, {"line": "C 1s", "atom": "C8", "which_is": "C bonded to H, 2 C and Ir", "atoms_like_it_with_itself": 4, "bond_lengths_ang": {"H": [1.09], "C": [1.44, 1.53], "Ir": [2.11]}, "binding_energy_eV": {"r²SCAN": 289.3, "HSE06": 289.36, "RPBE": 289.26, "PBEsol": 289.46}, "shifts": [{"from": "free CH4's C bonded to 4 H", "eV": {"r²SCAN": -1.54, "HSE06": -1.48, "RPBE": -1.58, "PBEsol": -1.38}, "initial-state_part_in_r²SCAN_eV": 0.39, "final-state_part_in_r²SCAN_eV": -1.93}], "in_r²SCAN": {"bader_charge_without_and_with_the_hole_e": [-0.12, -1.09], "range_of_the_like_atoms'_initial-state_shifts_from_this_one_eV": [-0.01, 0.04]}}], "agreement_of_the_functionals": {"shifts_whose_sign_they_agree_on": 8, "shifts_whose_sign_they_disagree_on": 0, "their_mean_span": "0.19 eV, or 24% of the shifts' mean size"}, "structure": {"about": "In Å. The atoms with lines are numbered.", "atoms": ["Ir1 0.00 0.00 0.00", "C2 0.83 0.90 1.92", "C3 -0.55 0.68 2.13", "C4 -1.60 1.69 2.47", "C5 -1.32 3.09 1.92", "C6 0.46 -1.38 1.70", "C7 -1.16 1.61 -2.37", "C8 1.12 -0.39 -1.74", "C -0.78 -0.73 1.96", "C 1.46 -0.35 1.62", "H -1.74 -1.21 2.06", "H -2.56 1.34 2.09", "H -1.71 1.75 3.56", "H -0.40 3.50 2.34", "H -2.13 3.77 2.15", "H -1.20 3.05 0.83", "H 1.33 1.86 1.95", "H 2.51 -0.50 1.44", "H 0.62 -2.44 1.58", "C 0.34 -0.99 -2.91", "C -1.04 -1.47 -2.45", "C -1.54 -0.70 -1.25", "C -1.58 0.74 -1.19", "C 0.31 2.03 -2.25", "C 1.12 1.02 -1.46", "H 0.90 -1.82 -3.33", "H 0.25 -0.24 -3.71", "H -1.77 -1.43 -3.27", "H -0.97 -2.52 -2.16", "H -2.31 -1.22 -0.68", "H -2.36 1.17 -0.57", "H -1.79 2.50 -2.41", "H -1.34 1.08 -3.30", "H 0.37 2.98 -1.71", "H 0.76 2.21 -3.24", "H 2.04 1.43 -1.04", "H 2.04 -0.92 -1.50"]}, "run_times": ["the ground state of a molecule in VASP, in PBEsol and then RPBE and then r²SCAN and then HSE06 (37 atoms): 338 s on 16 vCPUs (Intel Xeon).", "a core hole of a molecule in VASP, in PBEsol and then RPBE and then r²SCAN and then HSE06, 8 runs (37 atoms): 260 to 431 s each on 16 vCPUs (AMD EPYC, Intel Xeon)."]}